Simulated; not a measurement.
{"property": "core-level binding energies and their shifts (XPS)", "surface": "bare Cu(111)", "species": "Hthd (2,2,6,6-tetramethyl-3,5-heptanedione (enol)), adsorbed whole. 1 of its O is bonded to 1 Cu of the surface.", "structure_from": "r²SCAN+rVV10 in our DFT code relaxed it, after a search with a learned potential. It's the lowest structure found in which the adsorbate stays whole, and its reactions, which may lead lower, weren't searched for. In that functional it lies at -1.02 eV from the clean slab and the free adsorbate.", "series": ["Core levels after adsorption of the β-diketones on bare Cu(111), changing the end groups", "Core levels after adsorption of Hthd on the close-packed faces of bare metals, changing the metal", "Core levels after adsorption of Hthd on the metals, nitrides and oxides that meet in selective deposition, changing the surface"], "slab": "The slab was cut from the bulk crystal, with 4 atomic layers. The lowest 2 are held at the bulk's places. Its pattern was then repeated in a wider cell. Here its cell has 108 Cu, 11 C, 2 O and 20 H in all, on 1.48 nm², which makes 0.67 of the added species per nm².", "definition": "A binding energy is the energy that takes one electron out of that atom's core shell, with the other electrons relaxed and the nuclei held, as in the main line of an X-ray photoelectron spectrum (XPS). It counts from the Fermi level. For a shift from a gas, the clean face's work function is added. A shift is this line less the other, so that a positive one is a higher binding energy. Its initial-state part is the change in the depth of the shell's Kohn–Sham level without a hole, and its final-state part is the rest, which is negative where the hole is better screened. Satellites, multiplets and vibrations are left out.", "method": "Plane-wave PAW DFT in VASP 6.6.1, in r²SCAN, RPBE and PBEsol, all on that one structure, with a cutoff of 450 eV, real-space projectors, Gaussian smearing of 0.15 eV, a shifted 3×3 mesh, and the Coulomb kernel cut off across the vacuum. The PAW files are Cu, C, O and H. Each energy is the difference of two self-consistent total energies, with and without the hole (ΔSCF). The hole is spherical and has no spin, and the rest of the core is frozen. The runs have no spin. The electron goes to the Fermi level. Our own classical correction, for a charge and its mirror image with the calculated dipole, takes out the repulsion of the hole's periodic images. Charges are Bader's, from critic2, and count the hole's own. They're only a rough guide to a shift, since a hole makes its atom's basin swell, and the border between two atoms of one element moves easily. So a species' gain of Bader electrons overstates what the hole draws from the slab, most of all where its atom is bonded to the surface. A bond here is a distance within about 0.4 Å of the sum of two covalent radii.", "scale": "The calculation gives only differences, so each functional is made to match one measured line of each element, which no shift depends on: O 1s at 539.9 eV in H2O gas (as given by Ozaki et al., 2016); C 1s at 290.84 eV in CH4 gas (as given by Wang and Chong, 2025); Cu 2p3/2 at 932.7 eV from the Fermi level in copper (as given by the X-Ray Data Booklet).", "known_errors": "Our lab check was on faces of metals, clean and with atoms or small molecules. r²SCAN missed 19 measured shifts of the substrate's own top atoms by 0.07 eV on average, or 20% of their mean size (RPBE by 0.06 eV and PBEsol by 0.06 eV), and by 0.1 at most, and had the right sign in 15 of the 15 of 0.2 eV or more. It missed 34 binding energies by 0.20 eV on average, or 0.05% (RPBE by 0.26 eV and PBEsol by 0.27 eV), and by 0.7 at most. In a change of those from one species or surface to another it missed by 0.29 eV, or 23% of the changes' mean size. That met our own marks. It had no case like this one, with such a species on this sort of substrate, so these values' errors may be larger. On the molecules by which we chose the PAW files, r²SCAN's shifts differed on average from those of all-electron PySCF, whose whole core relaxes, by 0.03 eV for O (2%; 8 molecules; 0.05 eV in the final-state part alone), 0.05 eV for C (1%; 10 molecules; 0.03 eV in the final-state part alone) and 0.09 eV for Cu (16%; 3 molecules; 0.10 eV in the final-state part alone). In tests on Al, Cu or Ru, a line moved by 0.02 eV on average and 0.07 at most with the holes twice as far apart, at the same coverage (6 holes, in PBEsol); by 0.01 eV on average and 0.02 at most with a finer k-mesh (6 holes, in PBEsol); by 0.04 eV on average and 0.14 at most with a cutoff of 600 eV and exact projectors (6 holes, in r²SCAN). At the top of a tall species the holes' distance moved one by 0.11 eV. No thicker slab of a metal was tested. No shift of a surface species from a free molecule was checked against measurements, and such a one also has the error of the face's vacuum level. The lines are for this coverage, and include the field of the species in the other cells. In three PBEsol tests outside metals, a quarter of the coverage moved a line by 0.14 to 0.37 eV, or 14 to 27% of the species' change to the vacuum level. A line also depends on its structure: bonds 0.02 Å shorter moved one molecule's Hf 4f by 0.22 eV.", "substrate": {"about": "Its own lines are of a hole in a supercell of 64 atoms of the bulk crystal, at the slab's calculated lattice. The scales' crystals have lattices of their own, so even a pure metal's line can differ a little from the one that sets its scale.", "binding_energy_eV": {"Cu 2p3/2": {"r²SCAN": 932.8, "RPBE": 932.81, "PBEsol": 932.81}}, "clean_face's_work_function_eV": {"r²SCAN": 4.85, "RPBE": 4.61, "PBEsol": 4.92}, "work_function_with_the_species_in_r²SCAN_eV": 3.79}, "lines": [{"line": "O 1s", "atom": "O1", "which_is": "O in Hthd, bonded to C, and to Cu of the surface", "atoms_like_it_with_itself": 1, "bond_lengths_ang": {"C": [1.27], "surface Cu": [2.34]}, "hydrogen_bonds": ["accepted from O, 1.55 Å from the H"], "height_over_the_clean_face's_outermost_heavy_atom_ang": 2.5, "binding_energy_eV": {"r²SCAN": 531.35, "RPBE": 531.25, "PBEsol": 531.36}, "shifts": [{"from": "free Hthd's O bonded to C", "eV": {"r²SCAN": -0.76, "RPBE": -0.99, "PBEsol": -0.8}, "initial-state_part_in_r²SCAN_eV": 1.49, "final-state_part_in_r²SCAN_eV": -2.25}], "in_r²SCAN": {"bader_charge_without_and_with_the_hole_e": [-1.21, -0.77], "species'_gain_of_bader_electrons_with_the_hole": 0.65, "correction_for_the_hole's_images_already_included_eV": -0.01}}, {"line": "C 1s", "atom": "C2", "which_is": "C in Hthd, bonded to O and 2 C", "atoms_like_it_with_itself": 2, "bond_lengths_ang": {"O": [1.27], "C": [1.42, 1.53]}, "height_over_the_clean_face's_outermost_heavy_atom_ang": 3.3, "binding_energy_eV": {"r²SCAN": 285.85, "RPBE": 285.69, "PBEsol": 285.83}, "shifts": [{"from": "free Hthd's C bonded to O and 2 C (the mean of 2 such atoms, at 292.26 eV in r²SCAN, which lie from 292.21 to 292.31)", "eV": {"r²SCAN": -1.56, "RPBE": -1.73, "PBEsol": -1.51}, "initial-state_part_in_r²SCAN_eV": 1.29, "final-state_part_in_r²SCAN_eV": -2.85}], "in_r²SCAN": {"bader_charge_without_and_with_the_hole_e": [0.8, -0.37], "species'_gain_of_bader_electrons_with_the_hole": 0.95, "range_of_the_like_atoms'_initial-state_shifts_from_this_one_eV": [0.0, 0.09], "correction_for_the_hole's_images_already_included_eV": 0.0}}, {"line": "O 1s", "atom": "O3", "which_is": "O in Hthd, bonded to H and C", "atoms_like_it_with_itself": 1, "bond_lengths_ang": {"H": [1.02], "C": [1.32]}, "hydrogen_bonds": ["donated to O, 1.55 Å from the H"], "height_over_the_clean_face's_outermost_heavy_atom_ang": 2.7, "binding_energy_eV": {"r²SCAN": 532.92, "RPBE": 532.81, "PBEsol": 532.82}, "shifts": [{"from": "free Hthd's O bonded to H and C", "eV": {"r²SCAN": -0.54, "RPBE": -0.75, "PBEsol": -0.6}, "initial-state_part_in_r²SCAN_eV": 1.6, "final-state_part_in_r²SCAN_eV": -2.14}], "in_r²SCAN": {"bader_charge_without_and_with_the_hole_e": [-1.24, -0.79], "species'_gain_of_bader_electrons_with_the_hole": 0.6, "correction_for_the_hole's_images_already_included_eV": -0.01}}, {"line": "C 1s", "atom": "C4", "which_is": "C in Hthd, bonded to 3 H and C", "atoms_like_it_with_itself": 6, "bond_lengths_ang": {"H": [1.09, 1.09, 1.1], "C": [1.54]}, "height_over_the_clean_face's_outermost_heavy_atom_ang": 3.5, "binding_energy_eV": {"r²SCAN": 284.7, "RPBE": 284.73, "PBEsol": 284.59}, "shifts": [{"from": "free Hthd's C bonded to 3 H and C (the one at 290.43 eV in r²SCAN, 1.54 Å from its heavy neighbour)", "eV": {"r²SCAN": -0.88, "RPBE": -1.03, "PBEsol": -0.94}, "initial-state_part_in_r²SCAN_eV": 0.9, "final-state_part_in_r²SCAN_eV": -1.78}], "in_r²SCAN": {"bader_charge_without_and_with_the_hole_e": [-0.07, -1.11], "species'_gain_of_bader_electrons_with_the_hole": 0.34, "range_of_the_like_atoms'_initial-state_shifts_from_this_one_eV": [-0.21, 0.21], "correction_for_the_hole's_images_already_included_eV": -0.08}}, {"line": "C 1s", "atom": "C5", "which_is": "C in Hthd, bonded to H and 2 C", "atoms_like_it_with_itself": 1, "bond_lengths_ang": {"H": [1.08], "C": [1.38, 1.42]}, "height_over_the_clean_face's_outermost_heavy_atom_ang": 3.8, "binding_energy_eV": {"r²SCAN": 284.33, "RPBE": 284.24, "PBEsol": 284.29}, "shifts": [{"from": "free Hthd's C bonded to H and 2 C", "eV": {"r²SCAN": -0.54, "RPBE": -0.76, "PBEsol": -0.62}, "initial-state_part_in_r²SCAN_eV": 1.26, "final-state_part_in_r²SCAN_eV": -1.8}], "in_r²SCAN": {"bader_charge_without_and_with_the_hole_e": [0.06, -1.28], "species'_gain_of_bader_electrons_with_the_hole": 0.62, "correction_for_the_hole's_images_already_included_eV": -0.03}}, {"line": "C 1s", "atom": "C6", "which_is": "C in Hthd, bonded to 4 C", "atoms_like_it_with_itself": 2, "bond_lengths_ang": {"C": [1.52, 1.53, 1.54, 1.54]}, "height_over_the_clean_face's_outermost_heavy_atom_ang": 3.9, "binding_energy_eV": {"r²SCAN": 285.49, "RPBE": 285.49, "PBEsol": 285.47}, "shifts": [{"from": "free Hthd's C bonded to 4 C (the one at 290.72 eV in r²SCAN, 1.53, 1.53, 1.54 and 1.54 Å from its heavy neighbours)", "eV": {"r²SCAN": -0.38, "RPBE": -0.55, "PBEsol": -0.45}, "initial-state_part_in_r²SCAN_eV": 1.11, "final-state_part_in_r²SCAN_eV": -1.49}], "in_r²SCAN": {"bader_charge_without_and_with_the_hole_e": [0.09, -0.99], "species'_gain_of_bader_electrons_with_the_hole": 0.43, "range_of_the_like_atoms'_initial-state_shifts_from_this_one_eV": [0.0, 0.17], "correction_for_the_hole's_images_already_included_eV": -0.09}}, {"line": "Cu 2p3/2", "atom": "Cu7", "which_is": "surface Cu bonded to 9 Cu, and to O of the species", "atoms_like_it_with_itself": 1, "bond_lengths_ang": {"Cu": "2.53 to 2.57", "species O": [2.34]}, "height_over_the_clean_face's_outermost_heavy_atom_ang": 0.1, "binding_energy_eV": {"r²SCAN": 932.47, "RPBE": 932.46, "PBEsol": 932.45}, "shifts": [{"from": "the substrate's own line", "eV": {"r²SCAN": -0.33, "RPBE": -0.35, "PBEsol": -0.36}, "initial-state_part_in_r²SCAN_eV": -0.44, "final-state_part_in_r²SCAN_eV": 0.11}], "in_r²SCAN": {"bader_charge_without_and_with_the_hole_e": [0.12, 0.61], "correction_for_the_hole's_images_already_included_eV": 0.0}}], "agreement_of_the_functionals": {"shifts_whose_sign_they_agree_on": 7, "shifts_whose_sign_they_disagree_on": 0, "their_mean_span": "0.17 eV, or 24% of the shifts' mean size"}, "clean_face's_top_atoms'_binding_energies_in_r²SCAN_eV": ["Cu bonded to 9 Cu, 0.0 Å deep: 932.48", "Cu bonded to 12 Cu, 2.0 Å deep: 932.77"], "structure": {"about": "In Å, with z along the outward normal. The atoms with lines are numbered, and the rest of the species and the slab's nearest atoms follow.", "cell_ang": [[13.081, 0.0, 0.0], [-6.541, 11.329, 0.0], [0.0, 0.0, 23.0]], "atoms": ["O1 0.00 0.00 0.00", "C2 -0.45 -0.83 0.85", "O3 -2.10 1.33 0.25", "C4 -0.10 -3.29 1.08", "C5 -1.79 -0.73 1.32", "C6 0.46 -1.91 1.42", "Cu7 -0.06 -0.12 -2.34", "C 1.87 -1.77 0.84", "C 0.53 -1.73 2.95", "C -2.57 0.36 1.02", "C -3.96 0.58 1.58", "C -3.85 0.68 3.11", "C -4.85 -0.62 1.20", "C -4.58 1.86 1.03", "H -1.10 -3.45 1.50", "H 0.56 -4.07 1.47", "H -0.18 -3.43 0.00", "H 2.29 -0.78 1.04", "H 1.86 -1.91 -0.24", "H 2.52 -2.53 1.27", "H -0.45 -1.88 3.41", "H 0.90 -0.74 3.21", "H 1.21 -2.48 3.36", "H -2.18 -1.48 1.99", "H -1.16 1.02 -0.01", "H -3.21 1.50 3.41", "H -4.85 0.85 3.53", "H -3.46 -0.24 3.55", "H -5.85 -0.47 1.60", "H -4.93 -0.72 0.11", "H -4.46 -1.56 1.60", "H -5.58 1.99 1.45", "H -4.68 1.82 -0.06", "H -3.98 2.74 1.28", "Cu 2.13 -1.39 -2.47", "Cu 2.10 -8.93 -2.46", "Cu -2.26 1.14 -2.45", "Cu -2.26 -1.39 -2.46", "Cu 2.13 1.15 -2.46", "Cu -0.07 -2.66 -2.48", "Cu -0.06 2.42 -2.48", "Cu -0.78 -1.36 -4.47", "Cu -0.78 1.14 -4.46", "Cu 1.38 -0.11 -4.46", "Cu 8.64 -0.13 -2.47", "Cu -0.07 -5.16 -2.46", "Cu 2.12 -3.91 -2.46", "Cu 6.47 -1.38 -2.45", "Cu -0.07 -10.19 -2.46", "Cu -4.43 -2.64 -2.45", "Cu -2.25 -3.90 -2.45", "Cu 4.30 -2.64 -2.46", "Cu -2.24 3.67 -2.46", "Cu -0.07 -7.67 -2.45"]}, "run_times": ["the ground state of a slab in VASP, in PBEsol and then RPBE and then r²SCAN (141 atoms): 5,725 s on 16 vCPUs (AMD EPYC).", "a core hole of a slab in VASP, in PBEsol and then RPBE and then r²SCAN, 7 runs (141 atoms): 4,365 to 9,362 s each on 16 vCPUs (AMD EPYC, Intel Xeon)."]}